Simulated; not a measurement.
{"formula": "Sn3Te2S", "space_group": "C2/c", "property": "plasma frequency and Fermi velocity", "method": {"name": "r²SCAN+rVV10", "program": "The DFT code and BoltzTraP2 26.3.1", "known_error": "In our tests on 28 metals, its plasma frequencies missed the measured ones by 13% in the median and were mostly too high, most of all in the magnets Fe and FeSn, at 1.7 and 2.6 times the measured."}, "caution": "Some of these results are doubtful; see the notes after them.", "structure": {"cell": {"a": 7.411, "b": 13.392, "c": 7.551, "beta": 110.42}, "sites": [["Sn", "4c", 0.25, 0.25, 0], ["Sn", "8f", 0.2234, 0.0779, 0.5134], ["Te", "4e", 0, 0.2643, 0.25], ["Te", "4e", 0, 0.5804, 0.25], ["S", "4e", 0, 0.8983, 0.25]], "relaxed_in": "r²SCAN+rVV10", "starting_structure": "a calculated one from the Alexandria database"}, "values": {"plasma_frequency_eV": null, "rms_fermi_velocity_1e5_m_per_s": null, "resistivity_times_mean_free_path_1e-16_ohm_m2": null}, "ground_state": {"method": "r²SCAN+rVV10", "program": "dft", "energy_above_hull_meV_per_atom": 68, "magnetic_order": "none"}, "notes_on_the_results": {"notes": ["The sums over the Fermi surface are at 300 K, without spin–orbit coupling. The plasma frequency is Drude's, unscreened. All electrons are taken to have one mean free path λ, which isn't calculated. Correlations that make electrons heavier are left out. The figures below failed a check, so they are only a guide, and aren't given as values.", "The plasma frequency is 0.24 eV at 7° from the normal to the bc plane, 0.22 along b and 0.17 at 7° from c, with a root mean square of 0.21. The root-mean-square velocity is 4.08 × 10⁵ m/s. On their own k-mesh, these sums have 0.003 states per eV and atom at the Fermi level.", "The resistivity times λ is 4000 × 10⁻¹⁶ Ω m² normal to the bc plane, 4600 along b and 6700 along c, with a harmonic mean of 4900. A product of over 999 isn't given as a value, since it is only rough, and the k-mesh's noise can make it far too low.", "With under 0.02 states per eV and atom at the Fermi level the sums are unsure, since the k-meshes may miss or misjudge such small pockets of carriers. The valence and conduction bands overlap by next to nothing, if at all, so the number of carriers depends strongly on the temperature.", "These figures aren't settled: between the two densest k-meshes that were used, the lowest, the middle and the highest plasma frequency differ by 0.03, 0.03 and 0.03 eV, and their root mean square by 16%.", "A plasma frequency under 0.2 eV may be mostly the k-mesh's noise.", "These figures fail our check of the slopes at some points, where the interpolated ones are about 10% too shallow.", "The remaining notes are on the crystal's structure and ground state.", "The ground state's bands, in r²SCAN+rVV10, touch or overlap only slightly, and that functional can close a real gap."]}, "run_times": {"this_property": ["r²SCAN+rVV10 single point with band energies, 17 runs (12 atoms, 80 k-points): from 15 s (bands at 77 k-points) to 97 s (bands at 1,737 k-points) on 16 vCPUs (AMD EPYC), summing to 15 min.", "BoltzTraP2, band interpolation and Boltzmann transport, 4 runs (12 atoms, 3 bands): from 2 s (77 irreducible k-points) to 7 s (1,241 irreducible k-points) on 4 vCPUs (AMD EPYC), summing to 16 s.", "BoltzTraP2, band interpolation and Boltzmann transport, 2 runs (12 atoms, 3 bands): 30 s (3,474 irreducible k-points) and 4.6 min (10,239 irreducible k-points) on 32 vCPUs (AMD EPYC).", "Together these used 6.9 vCPU-hours."]}}